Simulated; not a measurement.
{"reaction": "SiEt → Si + Et", "what": "Loss of Et from ethylsilicon as a radical, in the gas", "ligands": {"Et": "ethyl"}, "about": "Each species is calculated as one uncharged molecule in vacuum, in its lowest form found, whatever its form in a real solid, liquid or vapour. Molecules are chosen to fill series, and some have never been made.", "series": ["Loss of Et from MEt as a radical, in the gas", "Loss of X from SiX as a radical, in the gas", "Loss of Et from SiEtₙ as a radical, in the gas"], "method": {"program": "The DFT code, in Gaussian basis sets, with all electrons and scalar relativity (X2C).", "structures": "Shapes, conformers and spins were searched with the learned potential OrbMol-v2. The lowest few of each spin were then relaxed in PBE0-D3(BJ), which also gave the harmonic vibrations. That used x2c-TZVPPall on C and H, and the energies' basis on other atoms.", "energies": "Single points on those structures, each with a search for lower electronic states, in x2c-TZVPPall (quadruple zeta from K on) with added diffuse functions, and with no counterpoise correction. Open shells are unrestricted, and so is a singlet where that lowers it. Each species has the spin that is lowest in ωB97M-V, which is the main method. ωB97M(2) is a double hybrid.", "CCSD(T)": "On restricted Hartree–Fock orbitals, in x2c-TZVPPall, plus MP2's change on going to x2c-QZVPPall with added diffuse functions. Hf to Hg instead have cc-pwCVTZ-PP and cc-pwCVQZ-PP, with core potentials. The valence is correlated, with any shells just under it, and the rest is frozen. It isn't extrapolated to a complete basis.", "thermal_terms": "An ideal gas at 1 bar, of rigid rotors with PBE0-D3(BJ)'s unscaled harmonic vibrations. The entropy of modes under about 100 cm⁻¹ is damped by Grimme's formula. Only one conformer counts, so entropies and free energies of floppy molecules are rough. All the methods share these terms, and the spin–orbit shift.", "charges_and_bond_orders": "Intrinsic charges and spin populations come from the DFT code's own form of intrinsic atomic orbitals, and bond orders are Wiberg–Mayer indices in similar orbitals.", "spin_orbit_coupling": "Only degenerate radicals' first-order lowering is counted, from their PBE0 orbitals, or for a free atom from the DFT code's built-in PBE atom."}, "check_against_measurements": "On 36 measured main-group bond enthalpies (nearly all to H, halogens or alkyls, and none of them to Ga or In), ωB97M-V is off by a mean of 10 kJ/mol (3.1%), and passes the marks that were set beforehand. Its changes between like molecules are 18% off, and 40 of the 40 clear ones have the right sign. The other methods' mean errors are PBE0-D3(BJ) 4.7% on 39, r²SCAN-D4 5.4% on 39, ωB97M(2) 3.3%, CCSD(T) 3.3% on 38. Cases that the two ωB97M functionals were probably fitted to don't count for those.", "check_of_the_search": "Of 139 random reactions that were searched again, with 2.5 times the effort and other random starts, 0 of 263 species and 2 of 32 saddles came out over 4 kJ/mol lower. The largest fall in a barrier was 41 kJ/mol (13%). The reaction enthalpies moved by a mean of 0.1 kJ/mol (0.04%). That leaves out 1 whose repeat hadn't ended.", "products_less_reactants": {"enthalpy_at_298_K_kJ_per_mol": {"ωB97M-V": 279.1, "PBE0-D3(BJ)": 272.9, "r²SCAN-D4": 258.6, "ωB97M(2)": 274.7, "CCSD(T)": 268.5}, "agreement": "The 5 values agree on its sign. They span 21 kJ/mol, or 7% of ωB97M-V's.", "its_parts_kJ_per_mol": {"ωB97M-V electronic energy": 285.1, "spin–orbit shift": -1.8, "PBE0-D3(BJ) zero-point energy": -10.0, "heating to 298 K": 5.8}, "PBE0-D3(BJ)_entropy_at_298_K_J_per_mol_K": 134, "ωB97M-V_Gibbs_energy_at_1_bar_kJ_per_mol": {"298 K": 239, "500 K": 212, "700 K": 185}, "D3(BJ)_dispersion's_part_of_PBE0's_value_kJ_per_mol": 6.4}, "the_broken_bond_in_PBE0-D3(BJ)": {"ligand": "Et", "distances_Å": {"Si–C": 1.89}, "bond_order": 1.0, "relaxed_force_constant_N_per_m": 233, "ligand's_intrinsic_charge_e": -0.26, "ligand's_Bader_charge_e": -0.72, "electronic_energy_to_part_the_unrelaxed_fragments_kJ_per_mol": 316, "their_relaxation_afterwards_kJ_per_mol": {"the rest": 0, "the ligand": -38}}, "ceilings_on_the_rate": {"method": "A rough ceiling, as no path was searched: the equilibrium constant, times the rate at which the two products would rejoin if every collision of hard spheres 5 Å across did so, and at most kT/h. A barrier to rejoining, a change of spin or the need to line up makes the real rate lower, perhaps by powers of ten. It's the forward rate alone, in the high-pressure limit, so a small molecule at a reactor's pressure can be far slower, and a surface far faster. The rates aren't checked against measurements, and an error of 10 kJ/mol changes one 8-fold at 300 °C. The methods share their entropies, whose error can be tenfold too, and isn't in the spread.", "200 °C": {"log10_of_the_rate_per_s": {"ωB97M-V": -13.8, "PBE0-D3(BJ)": -13.1, "r²SCAN-D4": -11.5, "ωB97M(2)": -13.3, "CCSD(T)": -12.6}, "spread_across_methods_in_powers_of_ten": 2.3, "in_ωB97M-V": {"set_by": "the products' parting", "ΔH_kJ_per_mol": 280, "log10_of_the_prefactor_of_exp(−ΔH/RT)_per_s": 17.1}}, "300 °C": {"log10_of_the_rate_per_s": {"ωB97M-V": -8.5, "PBE0-D3(BJ)": -7.9, "r²SCAN-D4": -6.6, "ωB97M(2)": -8.0, "CCSD(T)": -7.5}, "spread_across_methods_in_powers_of_ten": 1.9, "in_ωB97M-V": {"set_by": "the products' parting", "ΔH_kJ_per_mol": 281, "log10_of_the_prefactor_of_exp(−ΔH/RT)_per_s": 17.1}}, "400 °C": {"log10_of_the_rate_per_s": {"ωB97M-V": -4.7, "PBE0-D3(BJ)": -4.2, "r²SCAN-D4": -3.1, "ωB97M(2)": -4.4, "CCSD(T)": -3.9}, "spread_across_methods_in_powers_of_ten": 1.6, "in_ωB97M-V": {"set_by": "the products' parting", "ΔH_kJ_per_mol": 281, "log10_of_the_prefactor_of_exp(−ΔH/RT)_per_s": 17.1}}}, "species": [{"species": "SiEt", "name": "ethylsilicon", "formula": "C2H5Si", "spin": "doublet", "⟨S²⟩_in_ωB97M-V": 0.752, "spins_tried": ["doublet", "quartet"], "starts_relaxed": {"by the learned potential": 34, "by DFT, until clearly higher": 6}, "in_PBE0-D3(BJ)": {"bonds_to_the_centre": [{"ligand": "Et", "count": 1, "distances_Å": {"Si–C": 1.89}, "bond_order": 1.0, "relaxed_force_constant_N_per_m": 233, "ligand's_intrinsic_charge_e": -0.26}], "centre's_charge_e": {"intrinsic": 0.26, "Bader": 0.72}, "centre's_intrinsic_spin_population": 0.98, "dipole_moment_D": 1.31, "highest_filled_level_eV": -4.9, "orbital_gap_eV": 2.29, "zero_point_energy_kJ_per_mol": 165.8, "entropy_at_298_K_J_per_mol_K": 289, "strongest_harmonic_infrared_bands_[cm⁻¹,km/mol]": [[618, 38], [2943, 18], [3039, 50], [3107, 22], [3120, 22]], "atoms_Å": "Si 0.000 0.000 0.000; C -1.303 0.768 -2.534; C -0.055 0.182 -1.881; H -2.159 0.102 -2.411; H -1.574 1.725 -2.082; H -1.166 0.931 -3.606; H 0.814 0.848 -2.043; H 0.245 -0.759 -2.358"}}, {"species": "Si", "name": "silicon atom", "formula": "Si", "spin": "triplet", "⟨S²⟩_in_ωB97M-V": 2.002, "spins_tried": ["singlet", "triplet"], "electronic_energies_of_other_low_spins_over_this_one_kJ_per_mol": {"broken-symmetry singlet (a mixture of spins, with ⟨S²⟩ = 1.00 in ωB97M-V)": {"ωB97M-V": 36.5, "PBE0-D3(BJ)": 24.8, "r²SCAN-D4": 25.7, "ωB97M(2)": 41.6}}, "in_PBE0-D3(BJ)": {"centre's_intrinsic_spin_population": 2.0, "dipole_moment_D": 0.0, "highest_filled_level_eV": -5.61, "orbital_gap_eV": 2.22, "zero_point_energy_kJ_per_mol": 0.0, "entropy_at_298_K_J_per_mol_K": 168, "atoms_Å": "Si 0.000 0.000 0.000"}}, {"species": "Et", "name": "ethyl radical", "formula": "C2H5", "smiles": "[CH2]C", "spin": "doublet", "⟨S²⟩_in_ωB97M-V": 0.753}], "run_times": ["search over shapes, conformers and spins, with the learned potential OrbMol-v2, 2 runs (7 to 8 atoms): 14 to 20 s each on 4 vCPUs (AMD EPYC, Intel Xeon).", "PBE0-D3(BJ) relaxations and vibrations, in the DFT code, 3 runs (1 to 8 atoms): 17 to 109 s each on 4 vCPUs (AMD EPYC).", "single points in four functionals, with PBE0's charges and bond orders, in the DFT code, 4 runs (1 to 8 atoms): 7 to 79 s each on 4 vCPUs (AMD EPYC).", "CCSD(T) in a triple-zeta basis, and MP2 in a quadruple-zeta one, in the DFT code (8 atoms): 48 s on 8 vCPUs (AMD EPYC).", "CCSD(T) in a triple-zeta basis, and MP2 in a quadruple-zeta one, in the DFT code, 2 runs (1 to 7 atoms): 6 to 9 s each on 4 vCPUs (AMD EPYC).", "PBE0-D3(BJ) single points of the two unrelaxed fragments, in the DFT code (1 atoms): 5 s on 4 vCPUs (AMD EPYC)."]}